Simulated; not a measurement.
{"formula": "Cu6As4S9", "space_group": "P1", "property": "point defect", "of": {"defect": "F on S's site", "site": ["S", "1a", 0.2493, 0.4914, 1.0094]}, "method": {"name": "HSE06 supercell at one k-point, with the atoms held where r²SCAN left them after a search in PBEsol, and corrected for its size", "program": "VASP 6.6.1, with our DFT code for the band gap and the permittivities, and pydefect 0.10.1 for the correction"}, "notes": ["Only the nearest neighbours are listed, so longer bonds may be left out.", "The remaining notes are on the crystal's structure and ground state.", "r²SCAN puts Cu's and Ag's filled d levels too high, so such a compound's gap is typically 0.6 to 1.1 eV too narrow, and can close."], "caution": "Some of these results are doubtful; see the notes after them.", "values": {"host_band_gap_eV": 1.11, "stable_charges": [0, -1], "further_charges_may_be_stable": true, "transition_levels": [{"charges": "0/-1", "above_valence_band_eV": 0.37, "below_conduction_band_eV": 0.74}]}, "structure": {"cell": {"a": 9.078, "b": 9.07, "c": 9.829, "alpha": 90.11, "beta": 107.75, "gamma": 109.44}, "sites": [["Cu", "1a", 0, 0, 0], ["Cu", "1a", 0.0441, 0.3502, 0.8063], ["Cu", "1a", 0.1327, 0.0503, 0.3971], ["Cu", "1a", 0.3369, 0.4508, 0.5994], ["Cu", "1a", 0.378, 0.7764, 0.4043], ["Cu", "1a", 0.4468, 0.143, 0.1904], ["Cu", "1a", 0.4979, 0.4978, 0.9969], ["Cu", "1a", 0.5759, 0.1692, 0.6014], ["Cu", "1a", 0.647, 0.5259, 0.3848], ["Cu", "1a", 0.6911, 0.9051, 0.1918], ["Cu", "1a", 0.8043, 0.5962, 0.8066], ["Cu", "1a", 0.8518, 0.9369, 0.6099], ["As", "1a", 0.091, 0.6983, 0.6134], ["As", "1a", 0.1764, 0.3894, 0.2177], ["As", "1a", 0.2558, 0.7536, 0.999], ["As", "1a", 0.2811, 0.0657, 0.7817], ["As", "1a", 0.5095, 0.8319, 0.7843], ["As", "1a", 0.756, 0.2549, 1.0007], ["As", "1a", 0.8713, 0.2854, 0.3738], ["As", "1a", 0.9286, 0.6106, 0.2052], ["S", "1a", 0.054, 0.1022, 0.8004], ["S", "1a", 0.0816, 0.4387, 0.5982], ["S", "1a", 0.1313, 0.7963, 0.3941], ["S", "1a", 0.2015, 0.1509, 0.2019], ["S", "1a", 0.2493, 0.4914, 1.0094], ["S", "1a", 0.3359, 0.1976, 0.6002], ["S", "1a", 0.4014, 0.5328, 0.3963], ["S", "1a", 0.4363, 0.8856, 0.2058], ["S", "1a", 0.4889, 0.2433, 0.9887], ["S", "1a", 0.549, 0.5988, 0.7955], ["S", "1a", 0.5932, 0.9258, 0.5995], ["S", "1a", 0.6343, 0.2735, 0.4048], ["S", "1a", 0.6999, 0.6543, 0.1972], ["S", "1a", 0.7409, 0.9893, 0.9866], ["S", "1a", 0.7831, 0.3352, 0.7942], ["S", "1a", 0.8367, 0.6815, 0.5946], ["S", "1a", 0.8799, 0.0429, 0.4027], ["S", "1a", 0.9964, 0.7473, 0.0107]], "relaxed_in": "r²SCAN", "starting_structure": "a measured one from the Crystallography Open Database"}, "ground_state": {"method": "r²SCAN", "program": "our DFT code", "energy_above_hull_meV_per_atom": 32, "magnetic_order": "none"}, "notes_on_the_results": {"notes": ["Charges from +1 to −1 were calculated, in a supercell of 76 atoms whose images lie 10.5 Å apart. There, at one mean-value k-point, away from Γ, VASP relaxed 13 defect structures with PBEsol, and then, with r²SCAN, the best at each charge that the defect held. A relaxation stops, often at its first step in the second functional, once it is predicted to gain under 4 meV more in the first or 8 meV in the second, and that gain is counted. One that runs out of steps may have up to 50 meV left. The size correction (after Kumagai and Oba) uses a static permittivity of 13.0 to 15.3 by axis, from our DFT code's perturbation theory with r²SCAN. That functional gives this crystal a direct gap of only 0.52 eV, so the permittivity is a rough one, from a coarse k-mesh that avoids the points of high symmetry. Of three sites it is on the one that is lowest at a charge of +1, by 0.06 and 0.21 eV in PBEsol. Its other charges were started only there, and on another site its levels may differ. Of the 18 sites that S has, only three were calculated.", "VASP then ran HSE06 on two of the defect's structures and on the perfect cell, with the atoms held. Those are the states that were stable in r²SCAN or might become so, and the hybrid hasn't tested any other charge. The valence-band top is the perfect cell's highest level, moved by r²SCAN's step from its k-point to the true top, and the gap of 1.1 eV is HSE06's by our DFT code.", "As the Fermi level rises through the gap, the defect's charge goes from 0 to −1. (0/−1) lies 0.37 eV above the valence-band top and 0.74 eV below the conduction-band bottom. No positive state was found to be stable in the gap.", "Counting from the valence-band top, the study from r²SCAN's energies, in the same gap, has (0/−1) at 0.31 eV.", "At a charge of 0, with one unpaired electron and 57% of the atoms' spin on one As, it has 1 As at 1.80 Å, where S had 2 Cu at 2.28 Å and 2 As at 2.36 to 2.43 Å (of which 2 Cu are now 3.05 to 3.15 Å away and 1 As is now 2.97 Å away), and lies 0.8 Å off the site. At a charge of −1, it has 1 As at 1.84 Å and 1 Cu at 2.41 Å, where S had 2 Cu at 2.28 Å and 2 As at 2.36 to 2.43 Å (of which 1 Cu is now 3.26 Å away and 1 As is now 2.96 Å away), and lies 1.0 Å off the site.", "Not every starting structure settled in the search for a distortion that traps a hole at a charge of −1, so a lower state at a charge of 0 may have been missed.", "The study in r²SCAN has this doubt. The charge +1 would be stable if its energy weren't taken to move with the valence-band top from r²SCAN to HSE06. In our runs HSE06 gave about two thirds of such defects a positive charge, so any level near that band may be wrong, and +1 may be stable."], "on_the_method": {"known_error": "Twenty donors' levels were 0.13 eV from measured ones on average, but the eight deeper than 0.1 eV were 0.3 off and the worst 1.2."}}, "run_times": {"this_property": ["Our DFT code, r²SCAN single point (38 atoms, 18 k-points): 11 s on 16 vCPUs (AMD EPYC).", "Our DFT code, HSE06 single point with band energies (38 atoms, 12 k-points, bands at 3 k-points): 6.2 min on 32 vCPUs (AMD EPYC).", "Our DFT code, r²SCAN single point with band energies (38 atoms, 36 k-points, bands at 4 k-points): 49 s on 16 vCPUs (AMD EPYC).", "Our DFT code, r²SCAN DFPT permittivity and Born charges with their ground state (38 atoms, 12 k-points): 25 min on 16 vCPUs (AMD EPYC).", "Our DFT code, r²SCAN DFPT Γ-point phonons with their ground state (38 atoms, 12 k-points): 8.3 min on 16 vCPUs (AMD EPYC).", "pydefect, finite-size charge corrections, 13 runs: 2 to 3 s each on 4 vCPUs, summing to 27 s.", "Its runs, timed or not, include those on the perfect crystal, and the semilocal search for the defect's structures."]}}